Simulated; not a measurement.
{"formula": "LaNpO4(OH)2", "space_group": "P-1", "property": "Bader charges", "method": {"name": "r²SCAN, with Bader's analysis of the density", "program": "our DFT code", "known_error": "In our tests on over 100 crystals, our DFT code's and VASP's mean charges of an element differed by 0.01 e in the median, and by about 0.3 e at most, in perchlorates, where our DFT code's match a calculation with all the electrons."}, "notes": ["Sites are numbered by element in the order of the structure's list, and are given only where an element's atoms differ by 0.05 e or more.", "A Bader charge is not an oxidation state: in a salt it's usually smaller, and in an alloy it also counts how the atoms share the space.", "Our own script averages the atoms' charges, and gives any maximum of the density on a bond between two like atoms of a non-metal or metalloid to those atoms.", "The values leave out spin–orbit coupling.", "The remaining notes are on the crystal's structure and ground state.", "Where empty 5f levels set the gap, that in r²SCAN can be far narrower than a hybrid functional's, and we haven't tested it against measurement.", "With spin–orbit coupling a gap in r²SCAN is usually too narrow, so it needn't be nearer the real one than the gap without."], "values": {"mean_charges_e": {"La": 2.3, "Np": 2.97, "O": -1.08, "H": 0.6}, "charges_of_unlike_sites_e": {"O1": -1.25, "O2": -1.0, "O3": -1.0}, "mean_basin_volumes_Å3": {"La": 19.4, "Np": 13.5, "O": 15.9, "H": 2.2}}, "structure": {"cell": {"a": 5.153, "b": 5.29, "c": 6.168, "alpha": 64.35, "beta": 68.65, "gamma": 63.91}, "sites": [["La", "1a", 0, 0, 0], ["Np", "1h", 0.5, 0.5, 0.5], ["O", "2i", 0.0779, 0.739, 0.7343], ["O", "2i", 0.2811, 0.5484, 0.2866], ["O", "2i", 0.4304, 0.1372, 0.7164], ["H", "2i", 0.0978, 0.2531, 0.2964]], "relaxed_in": "r²SCAN", "starting_structure": "a calculated one from the Alexandria database"}, "ground_state": {"method": "r²SCAN", "program": "our DFT code", "energy_above_hull_meV_per_atom": 50, "magnetic_order": "none"}, "run_times": {"this_property": ["Our DFT code, r²SCAN single point with Bader charges (10 atoms, 294 k-points): 5 s on 16 vCPUs (AMD EPYC)."]}}